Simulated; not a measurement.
{"material": "amorphous Zn₅₅In₃₇Sn₈ oxide", "nominal_atomic_percent": {"In": 16.34, "O": 55.85, "Sn": 3.53, "Zn": 24.28}, "how_its_cells_were_made": "The learned potential PET-MAD-S 1.6 cooled 6 melts of about 98 atoms (starting temperature 2700 to 3200 K) at 63 to 180 K/ps, with its pressure corrected to DFT's, to 45% of their starting temperature, and then to 300 K in a few ps. VASP, in r²SCAN+rVV10 without spin, then relaxed each glass's atoms and volume at 0 K. Springs kept the hot anions from pairing. So fast a quench leaves more disorder than a real glass has, and the composition may really crystallise or unmix.", "cell": "Number 1 of 6. One cell's values scatter about the glass's.", "atoms_in_the_cell": {"In": 16, "O": 56, "Sn": 4, "Zn": 24}, "structure": {"method": "A learned potential's quench, last relaxed in r²SCAN+rVV10 by our DFT code.", "cubic_cell_side_angstrom": 10.875, "positions_angstrom": {"In": [[1.59, 8.42, 2.79], [10.24, 4.93, 9.65], [5.31, 7.24, 2.63], [2.15, 1.19, 4.38], [4.31, 7.88, 10.24], [4.26, 4.13, 0.07], [1.09, 4.3, 6.39], [10.13, 2.8, 3.84], [6.53, 4.73, 8.58], [2.3, 5.09, 3.42], [4.02, 2.64, 6.94], [6.82, 1.76, 4.1], [7.5, 4.37, 1.81], [8.05, 4.26, 5.81], [3.35, 10.11, 7.21], [9.18, 9.62, 8.14]], "O": [[5.15, 3.11, 5.12], [10.36, 2.91, 9.2], [8.26, 8.94, 9.9], [1.97, 8.7, 6.71], [3.16, 10.81, 0.65], [2.2, 3.32, 7.82], [0.08, 9.24, 9.46], [0.76, 1.71, 2.86], [4.34, 5.72, 3.65], [4.67, 9.53, 8.94], [0.83, 1.33, 0.07], [3.14, 3.71, 1.96], [6.58, 0.5, 5.68], [4.65, 8.76, 6.09], [0.28, 5.71, 7.76], [3.72, 8.81, 3.05], [4.58, 4.12, 8.6], [6.44, 5.54, 6.41], [10.27, 8.35, 6.95], [8.65, 0.65, 7.96], [1.38, 4.56, 10.47], [7.53, 3.13, 7.49], [5.43, 8.7, 1.01], [5.75, 6.84, 9.05], [10.15, 8.14, 3.64], [8.4, 9.18, 1.59], [5.09, 1.27, 8.16], [3.15, 5.55, 6.3], [1.44, 6.42, 1.98], [2.1, 3.39, 4.79], [9.38, 4.09, 0.84], [6.15, 2.78, 2.29], [1.16, 10.14, 4.17], [9.08, 0.92, 3.69], [3.89, 6.12, 0.49], [1.61, 6.98, 4.5], [3.13, 0.93, 6.12], [3.41, 2.33, 10.48], [0.01, 4.73, 3.44], [2.55, 6.92, 9.02], [6.4, 3.94, 10.73], [6.68, 8.09, 4.13], [10.1, 3.23, 5.98], [2.37, 8.43, 0.25], [8.46, 5.69, 8.75], [3.68, 1.14, 2.95], [5.73, 0.37, 0.27], [8.1, 3.53, 3.88], [2.4, 0.11, 8.96], [8.96, 6.1, 5.46], [7.58, 8.29, 7.31], [6.26, 10.76, 3.05], [7.22, 6.36, 2.14], [8.36, 1.22, 0.67], [10.56, 6.71, 0.0], [0.36, 9.66, 1.45]], "Sn": [[1.83, 6.47, 0.02], [4.55, 10.38, 2.05], [4.21, 0.58, 9.82], [1.39, 10.23, 10.62]], "Zn": [[6.0, 9.74, 4.91], [10.64, 10.81, 2.92], [10.57, 5.39, 1.64], [6.68, 2.06, 0.44], [4.42, 3.03, 3.24], [2.26, 1.98, 1.41], [9.46, 2.33, 7.64], [9.82, 8.57, 0.33], [3.1, 7.43, 5.73], [9.89, 2.11, 0.09], [7.59, 7.34, 9.25], [8.14, 0.08, 2.22], [6.88, 1.17, 7.45], [4.86, 5.1, 5.41], [10.52, 6.42, 4.36], [0.4, 8.87, 5.4], [5.68, 8.3, 7.65], [9.49, 6.6, 7.24], [1.55, 2.64, 9.52], [8.32, 7.87, 2.99], [7.29, 7.2, 5.7], [1.0, 7.86, 8.17], [7.0, 9.67, 0.25], [3.09, 5.27, 8.22]]}}, "density": {"method": "The volume that VASP's r²SCAN+rVV10 gave after the learned potential's quench.", "known_error": "It was 4% from the measured density (root mean square) in 45 oxide glasses and dense films.", "g_per_cm3": 6.17}, "thermal_conductivity": {"method": "Calculated by the harmonic theory of Allen and Feldman, in r²SCAN+rVV10 without spin, by our plane-wave PAW DFT code. That relaxed the cell's atoms again at its volume, to 0.003 eV/Å, and found its force constants by perturbation theory, at 500 eV and Γ. They were interpolated to 4×4×4 wavevectors, with the long-ranged forces of the Born charges. A mode's diffusivity sums its couplings to the others by the heat flux, and we gave that sum's delta function a Gaussian's standard deviation of 0.93 meV, which is four spacings of the lower half of the modes. The modes have Bose–Einstein statistics, and the structure is frozen at every temperature. Anharmonicity, the long free paths of sound waves, any electrons' heat and a film's interfaces are left out.", "known_error": "It usually reads low, and it failed its check on films. For about 55 bulk oxide glasses at room temperature, it gave a median 0.8 of the measured value, and 0.65 to 1.1 for eight in ten. About a quarter of those were measured as diffusivities, which we multiplied by our own heat capacities. For 19 oxide and nitride films the median was 0.8 too, but that range was 0.5 to 1.6, and it predicted the changes between one laboratory's films no better than assuming none. In–Zn and In–Ga–Zn oxides read 0.45 to 0.75, and no oxide of Hf or Zr could be checked. Other temperatures are nearly unchecked, and the cold values can be much lower still, as Si₃N₄'s was at 100 K.", "at_300_k_w_per_m_k": 0.787, "along_x_y_and_z_at_300_k_w_per_m_k": [0.812, 0.821, 0.728], "by_temperature_w_per_m_k": {"100 K": 0.462, "150 K": 0.595, "200 K": 0.685, "250 K": 0.746, "300 K": 0.787, "400 K": 0.836, "500 K": 0.862, "600 K": 0.877}}, "dielectric_response": {"method": "Perturbation theory in r²SCAN+rVV10 by our DFT code, on a shifted 2×2×2 mesh, with the ions' part from the harmonic modes at Γ. One soft mode can dominate that part in a cell.", "known_error": "These weren't themselves checked against measurements. In 356 oxide cells both constants were a median 2% above those of a method in VASP, whose static constant erred by about 25% against measured oxides. That one was 1.6 to 1.8 times too high for five of nine films with much La or Zr, and only 0.4 to 0.6 of the four highest measured constants, those of Nb₂O₅, SrTa₂O₆, LaLuO₃ and a bismuth borate.", "electronic_dielectric_constant": 4.43, "static_dielectric_constant": 15.3, "mean_born_charges_e": {"In": 3.23, "O": -2.11, "Sn": 3.98, "Zn": 2.11}}, "notes_on_the_results": {"remarks": ["1 of the 6 melts showed Bragg peaks at first, and ended amorphous only when cooled again, faster."]}, "run_times": ["r²SCAN+rVV10 relaxation, perturbation theory with a field and Allen–Feldman sums in our DFT code (100 atoms): 646 s on 16 vCPUs (AMD EPYC)."]}